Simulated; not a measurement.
{"formula": "K3LaNp2Te6", "space_group": "C2/m", "property": "Mössbauer parameters", "of": {"nucleus": "237Np"}, "method": {"name": "r²SCAN+rVV10", "program": "dft", "known_error": "In our tests its isomer shifts missed 6 measured ones by 6 mm/s on average, of a range of 92."}, "notes": ["The parameters are for atoms at rest. They are calculated with harder PAW data than usual. Velocities are for the γ ray of 59.54 keV. The coupling is eQVzz, for the ground level's tabulated quadrupole moment Q of +3886 mb (Stone, IAEA, INDC(NDS)-0833, 2021).", "The isomer shift is against NpAl₂, from the density at the nucleus by a straight line that is fitted to the measured shifts of 6 sites. So few sites, of which only one is in a metal, make the known error itself unsure. The one of Np(VI) was missed by 16 mm/s when it was left out of the fit. We haven't compared this nucleus's calculated couplings with measured ones.", "Spin–orbit coupling is left out, which can move the gradients at and beside Np and Te. In our tests it moved some heavy elements' by next to nothing, and Bi's in Bi₂Se₃ by over half.", "The gradients are those of the magnetic state, whose order, uneven filling of the orbitals or slight distortion can give a site a gradient or an asymmetry that the structure's symmetry forbids.", "The remaining notes are on the crystal's structure and ground state.", "A partly filled 5f shell has several states in r²SCAN, and a calculation can end in one that is up to 0.1 eV per atom above the lowest, with another gap and another ranking of the magnetic orders.", "The ground state's moments on neptunium are the spins alone, without the orbital moments that spin–orbit coupling brings. The real moments on neptunium, and their order, may be quite different, or they may vanish.", "Spin–orbit coupling, which is left out, splits the 5f bands of neptunium, and may change the band gap markedly.", "With moments on an open 5f shell, the gap in r²SCAN+rVV10 was typically one to two thirds of HSE06's in our tests, both without spin–orbit coupling, which may narrow them.", "r²SCAN+rVV10 can choose the wrong magnetic order, or give one to a crystal that really has none."], "caution": "The crystal's structure or ground state is in some doubt; see the notes after the results.", "values": {"sites": {"Np": {"isomer_shift_mm_per_s": 24, "quadrupole_coupling_mm_per_s": null}}}, "structure": {"cell": {"a": 7.992, "b": 13.872, "c": 8.517, "beta": 108.36}, "sites": [["K", "2a", 0, 0, 0], ["K", "4g", 0, 0.3349, 0], ["La", "2d", 0, 0.5, 0.5], ["Np", "4h", 0, 0.1669, 0.5], ["Te", "4i", 0.2336, 0, 0.7176], ["Te", "8j", 0.242, 0.3311, 0.7183]], "relaxed_in": "r²SCAN+rVV10", "starting_structure": "a calculated one from the Alexandria database"}, "ground_state": {"method": "r²SCAN+rVV10", "program": "dft", "energy_above_hull_meV_per_atom": 0, "magnetic_order": "ferromagnetic", "kind_of_order_is_decided_in_this_method": false}, "notes_on_the_results": {"notes": ["At Np the calculation gives a quadrupole coupling eQVzz of +9.47 mm/s, from Vzz = +4.84 at 56° to its shortest bond (to Te) and η = 0.09, with Vzz in 10²¹ V/m².", "No quadrupole coupling is given as a value, since the f shell may be partly filled, and this calculation can't be relied on for which of its orbitals are filled.", "No hyperfine field is given, since at Np it usually comes mostly from the 5f electrons' orbital moment, which needs spin–orbit coupling.", "The remaining notes are on the crystal's structure and ground state.", "The magnetic order is undecided, since the states that were compared may fill their orbitals differently.", "The gap depends on the magnetic order: on the k-points of the final runs in r²SCAN+rVV10, an order with opposed spins at +2.6 meV per Np has a gap about 0.3 eV wider than the given order's."]}, "run_times": {"this_property": ["r²SCAN+rVV10 single point with electric field gradients (12 atoms, 128 k-points, spin-polarised, 800 eV cutoff): 4.3 min on 16 vCPUs (Intel Xeon)."]}}